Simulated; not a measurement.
{"formula": "In2TeO6", "space_group": "P321", "property": "Seebeck coefficient against doping and temperature", "of": {"carriers": "electrons"}, "method": {"name": "Boltzmann equation at a constant relaxation time, on HSE06's bands with spin–orbit coupling, as our own script fitted them to its levels and r²SCAN's", "program": "The DFT code and BoltzTraP2 26.3.1", "known_error": "In our only tests with gaps over 1 eV in r²SCAN, on three oxides and TiCoSb, whose gaps reach 2.2 eV, it fell short of all 14 measured coefficients, typically by a third."}, "notes": ["BoltzTraP2 interpolated the bands from 53 k-points that symmetry leaves distinct, and misses further points near the edges by about 5 meV.", "Each mass is that of one parabolic band with as many electrons and the same conductivity or Seebeck coefficient.", "The values without an axis are for grains of all orientations side by side.", "While one sign of carrier conducts, the coefficient depends on how the relaxation time changes with energy, and not on its length. The second set of values has scattering in proportion to the density of states, which in doped crystals missed measurements by more, nearly always falling short, and sometimes had the wrong sign.", "The highest power factor is sought among the dopings of 10¹⁷ to 10²¹ per cm³ that give the coefficient the carriers' own sign, and leave the Fermi level within 0.5 eV of the gap.", "Doping only moves the Fermi level in the static crystal's bands, which is crude at 10²¹ per cm³. Phonon drag and polarons are left out, and whether the crystal can be so doped or so heated isn't calculated.", "The remaining notes are on the crystal's structure and ground state.", "The gap of an oxide of Zn, Cd, In or tetravalent Sn in r²SCAN is often half the real one."], "caution": "Some of these results are doubtful; see the notes after them.", "structure": {"cell": {"a": 8.923, "c": 4.845}, "sites": [["In", "3e", 0.3698, 0, 0], ["In", "3f", 0.7065, 0, 0.5], ["Te", "1a", 0, 0, 0], ["Te", "2d", "1/3", "2/3", 0.4913], ["O", "6g", 0.0864, 0.2059, 0.2194], ["O", "6g", 0.1285, 0.5887, 0.2677], ["O", "6g", 0.2206, 0.46, 0.7148]], "relaxed_in": "r²SCAN", "starting_structure": "a calculated one from the Materials Project"}, "values": {"net_doping_per_cm3": [1e+18, 1e+19, 1e+20, 1e+21], "seebeck_coefficient_microvolt_per_K": {"300 K": [-317, -138, -36, null], "600 K": [-406, -216, -70, null], "900 K": [-460, -266, -102, null]}, "seebeck_coefficient_with_scattering_by_density_of_states_microvolt_per_K": {"300 K": [-269, -102, -19, null], "600 K": [-358, -171, -40, null], "900 K": [-409, -217, -63, null]}, "seebeck_coefficient_by_axis_microvolt_per_K": {"a": {"300 K": [-317, -138, -36, null], "600 K": [-406, -216, -70, null], "900 K": [-460, -266, -102, null]}, "c": {"300 K": [-317, -138, -36, null], "600 K": [-406, -215, -71, null], "900 K": [-460, -266, -102, null]}}, "conductivity_over_relaxation_time_1e18_per_ohm_m_s": {"300 K": [0.11, 1.1, 9.8, null], "600 K": [0.11, 1.1, 9.7, null], "900 K": [0.1, 1.0, 9.5, null]}, "conductivity_over_relaxation_time_by_axis_1e18_per_ohm_m_s": {"a": {"300 K": [0.11, 1.1, 10, null], "600 K": [0.11, 1.1, 10, null], "900 K": [0.11, 1.1, 9.8, null]}, "c": {"300 K": [0.1, 1.0, 9.2, null], "600 K": [0.1, 0.99, 9.0, null], "900 K": [0.096, 0.96, 8.9, null]}}, "fermi_level_above_the_conduction_band_bottom_eV": {"300 K": [-0.03, 0.06, 0.29, null], "600 K": [-0.11, 0.02, 0.28, null], "900 K": [-0.22, -0.03, 0.27, null]}, "conductivity_mass_in_electron_masses": {"300 K": [0.26, 0.26, 0.29, null], "600 K": [0.26, 0.27, 0.29, null], "900 K": [0.27, 0.27, 0.3, null]}, "seebeck_mass_in_electron_masses": {"300 K": [0.25, 0.25, 0.26, null], "600 K": [0.25, 0.25, 0.26, null], "900 K": [0.26, 0.26, 0.26, null]}, "highest_power_factor_over_relaxation_time_1e10_W_per_m_K2_s": {"300 K": 2.1, "600 K": 5.7, "900 K": 10}, "doping_at_that_power_factor_per_cm3": {"300 K": 1e+19, "600 K": 3e+19, "900 K": 6e+19}, "seebeck_coefficient_at_that_power_factor_microvolt_per_K": {"300 K": -131, "600 K": -135, "900 K": -136}, "gap_of_these_bands_eV": 3.09}, "ground_state": {"method": "r²SCAN", "program": "dft", "energy_above_hull_meV_per_atom": 0, "magnetic_order": "none"}, "notes_on_the_results": {"notes": ["The bands are r²SCAN's, corrected by a fit to HSE06's own levels at 48 k-points. Near the edges the fit misses a point that is left out of it by about 8 meV, on average.", "The bands have a gap of 3.09 eV, against a gap of 2.05 eV in r²SCAN with spin–orbit coupling.", "Within 0.3 eV of their bottom, the conduction bands have minima at Γ (one valley). Near the valence band's top the fit misses one of HSE06's own levels by 25 meV.", "A null Seebeck coefficient at one doping is where the Fermi level would lie over 0.5 eV beyond the gap, which wasn't calculated.", "The remaining notes are on the crystal's structure and ground state.", "An estimate puts this formula's other structure higher. It rests on a stored DFT result in the DFT code's r²SCAN+rVV10, shifted by a fit to the scale of the DFT code's r²SCAN. Only the shift depends on a structure that a learned potential relaxed."]}, "run_times": {"this_property": ["r²SCAN+SOC single point with band energies, 5 runs (27 atoms, 36 k-points): from 21 s (bands at 5 k-points) to 59 s (bands at 48 k-points) on 16 vCPUs (AMD EPYC), summing to 3.0 min.", "Gaussian-process model of a hybrid's correction to the bands, 4 runs: 1 to 2 s each on 4 vCPUs (AMD EPYC), summing to 5 s.", "HSE06+SOC single point with band energies, 7 runs (27 atoms, 16 k-points, bands at 6 k-points, light settings): 2.8 to 3.9 min each on 32 vCPUs (AMD EPYC), summing to 23 min.", "BoltzTraP2, band interpolation and Boltzmann transport (27 atoms, 40 bands, 53 irreducible k-points): 8 s on 4 vCPUs (AMD EPYC).", "BoltzTraP2, band interpolation and search for valleys (27 atoms, 40 bands, 53 irreducible k-points): 3 s on 4 vCPUs (AMD EPYC).", "Together these used 13 vCPU-hours."]}}